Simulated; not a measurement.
{"material": "Sm on GaP(110)", "family": "semiconductors under one contact", "design": {"semiconductor": "GaP", "face": "(110)", "contact": "Sm"}, "name": "Sm on GaP(110)", "semiconductor": "GaP", "semiconductor_face": "(110)", "contact": "Sm", "contact_structure": "double hcp", "contact_space_group": "P6_3/mmc", "spin": "none, so any magnetic order is left out", "terminating_element": null, "segregated_element": null, "method": "Periodic cells of alternating semiconductor and contact, each with two interfaces and its own orientation of the contact, which takes the strain. The learned potential PET-MAD chose each cell's endings and arrangement. Our DFT code then relaxed all but the semiconductor's middle in r²SCAN (PAW, 480 eV). A barrier joins r²SCAN's Fermi level to the bulk's HSE06 band edges through the electrostatic potential in that middle, with spin–orbit coupling in the valence edge. It and the interface energy are means of the cell's two interfaces. The interface energy is against the bulk semiconductor and the strained contact, whose strain energy is the learned potential's, at the chemical potentials given, which are in the middle of any range that is left free, and against the pure element for any added atoms. That with no reservoir has each cell at the potentials that favour it least, of those that the two crystals allow. A relaxation has settled once its forces are under 0.12 eV/Å and the next step promises under 0.03 eV, or once they are under 0.35 eV/Å and two steps have gained under 0.03 eV.", "check_against_measurements": {"summary": "The calculated electron barriers were compared with 84 published values, for cleanly laid metals and a few silicides on 16 semiconductors, and their difference between two semiconductors under one contact was 0.42 eV off (root mean square), or 0.38 eV without two partly finished cases. Diamond, SiC, GaN and ZnO were then set aside, as their barriers had been 0.6 to 1.2 eV off in separate checks of changing the contact, and on the other eleven it was 0.30 eV off, against 0.58 eV for predicting none, with barriers that were 0.16 eV too low on average, and nearly 0.4 eV on ZnS, ZnTe and CdTe. The difference between two contacts on one III–V crystal was worse than predicting none, and so was that between two nitrides or other such compounds on Si or Ge. On Ge, counting a later comparison, six of the seven contacts that were calculated under 0.35 eV measure 0.49 to 0.60. The ordered alloys, InAs, GaSb, AlSb, AlP, BP, BAs, BeTe, CdSe, the polar faces of CdS, compound contacts on any of these but Si and Ge, hole barriers, interface energies and the effect of changing the face are unchecked.", "properties": {"electron barrier": {"bar": "missed, with an error in a change of 0.42 eV, against a bar of 0.40 and 1.50 for predicting no change, once two partly finished cases are counted", "least_change_taken_as_resolved": "0.45 eV"}}, "failed": {"a barrier's change between two contacts on one III–V crystal": "an error in a change of 0.22 eV, against a bar of 0.40 and 0.17 for predicting no change", "a barrier's change between two nitrides or other such compounds on Si or Ge": "an error in a change of 0.36 eV, against a bar of 0.40 and 0.26 for predicting no change"}}, "known_limit": "Where our DFT code holds a lanthanide's 4f shell in the core, it uses pslibrary's PAW files with an added f projector. That projector was set by agreement with VASP, so a repeat in VASP isn't wholly independent.", "notes": ["the 4f electrons of Sm are held in the core, as for a trivalent atom", "every interface is clean and at 0 K; the search lets the outer 3 to 4 Å of each crystal mix, which for a reactive metal can take up most or all of the contact, as that may be only 11 Å thick", "the search is short and can miss the lowest arrangement, and the barriers have no image lowering or band bending", "the k-mesh is shifted to leave out the zone's centre, so states at a band's very edge aren't sampled; a negative barrier means that the Fermi level lies in the band, and its size is rough", "VASP supplied the band edges' small steps from the k-mesh to the true extrema, and the spin–orbit shift", "the learned potential was given Y in place of Sm"], "caution": "Some of these results are doubtful; see the notes after them.", "electron_barrier_eV": 1.04, "hole_barrier_eV": 1.19, "hse06_band_gap_eV": 2.23, "interface_energy_J_per_m2": -2.55, "interface_energy_with_no_reservoir_J_per_m2": -2.41, "values_are": "means over the cells", "cells_without_a_result": 0, "barrier_standard_error_eV": 0.11, "barrier_standard_error_is": "from these cells' scatter", "chemical_potentials_against_the_elements_eV": {"Ga": -0.53, "P": -0.53, "Sm": 0.0}, "cells": [{"contact_face": "(0001)", "contact_strains_percent": [6.6, -5.3], "area_angstrom2": 105.0, "formula": "Ga69P73Sm45", "electron_barrier_eV": 0.93, "hole_barrier_eV": 1.3, "interface_energy_J_per_m2": -2.78, "k_mesh": [4, 2, 1], "largest_force_eV_per_angstrom": 0.161, "relaxation_settled": true, "thickest_mixed_layer_angstrom": 8.5, "contact_atoms": 45, "contact_atoms_over_3.6_angstrom_from_the_semiconductors": 2, "structure_from_the_learned_potential": {"lattice_angstrom": [[-7.707, 5.45, 0.0], [-3.854, -10.9, 0.0], [2.336, 2.645, 40.332]], "species": ["Sm", "Sm", "Sm", "Sm", "Sm", "Sm", "Sm", "Sm", "Sm", "Ga", "P", "Ga", "P", "Ga", "Ga", "P", "Sm", "Sm", "Sm", "Sm", "Sm", "Sm", "P", "Sm", "Sm", "P", "Sm", "P", "Ga", "Ga", "P", "P", "P", "P", "P", "Ga", "Ga", "Ga", "Ga", "Ga", "Ga", "P", "Ga", "Ga", "Ga", "P", "P", "P", "P", "Ga", "P", "Ga", "P", "Ga", "P", "Ga", "P", "Ga", "P", "Ga", "P", "Ga", "P", "Ga", "P", "Ga", "P", "Ga", "P", "Ga", "P", "Ga", "P", "Ga", "P", "Ga", "P", "Ga", "P", "Ga", "P", "Ga", "P", "Ga", "P", "Ga", "P", "Ga", "P", "Ga", "P", "Ga", "P", "Ga", "P", "Ga", "P", "Ga", "P", "Ga", "P", "Ga", "P", "Ga", "P", "Ga", "P", "Ga", "P", "Ga", "P", "Ga", "P", "Ga", "P", "Ga", "P", "Ga", "P", "P", "P", "P", "P", "P", "Ga", "Ga", "Ga", "Ga", "Ga", "Ga", "Ga", "Ga", "Ga", "Ga", "P", "P", "P", "P", "P", "Ga", "P", "P", "Ga", "P", "Ga", "Ga", "P", "Sm", "Sm", "Sm", "Ga", "P", "P", "P", "Sm", "Sm", "Sm", "P", "Sm", "P", "Sm", "Sm", "Sm", "Sm", "Ga", "Ga", "P", "P", "Sm", "Sm", "Sm", "Sm", "Sm", "Sm", "Sm", "Ga", "Ga", "P", "Sm", "Sm", "Sm", "Sm", "Sm", "Sm", "Sm", "Sm", "Sm"], "cartesian_positions_angstrom": [[-8.29, -4.393, -16.868], [-5.541, 2.28, -16.594], [-6.979, -0.743, -16.676], [-2.909, -6.809, -17.273], [-3.876, -10.043, -16.413], [-3.195, -0.156, -15.796], [-6.378, -7.191, -16.048], [-1.416, -3.117, -15.974], [-4.855, -3.797, -15.566], [-7.257, -2.616, -14.605], [-7.17, 1.257, -14.464], [-5.086, -8.928, -14.099], [-7.125, -5.098, -14.262], [-9.799, -3.463, -14.38], [-3.975, 1.987, -13.899], [-3.096, -2.315, -13.84], [-9.695, -6.453, -14.042], [-9.421, -0.64, -13.76], [-5.514, -0.614, -13.244], [-2.105, -0.132, -12.355], [-6.264, -6.888, -12.237], [-7.685, -3.563, -11.861], [-3.711, -6.041, -11.851], [-7.94, 1.911, -11.838], [-3.401, -8.78, -11.701], [-7.232, 4.531, -11.665], [-3.953, -3.303, -11.431], [-7.693, -0.895, -11.594], [-5.048, 3.096, -11.365], [-3.97, -0.191, -10.003], [-1.891, 1.471, -9.928], [-5.87, -4.198, -9.66], [-5.758, 1.464, -9.683], [-1.952, -3.928, -9.578], [-9.462, -4.071, -9.603], [-7.803, -5.811, -9.704], [-3.798, -5.527, -9.533], [-7.628, 5.507, -9.504], [-7.761, 0.044, -9.476], [-5.795, -8.272, -7.798], [-5.773, -2.743, -7.742], [-3.898, -1.287, -7.818], [-5.764, 2.722, -7.674], [-9.556, -2.743, -7.675], [-1.975, -2.626, -7.651], [-3.834, -6.912, -7.696], [-7.699, 4.095, -7.67], [-7.675, -1.34, -7.638], [-7.68, -6.87, -7.648], [-3.872, -0.006, -5.798], [-5.765, -4.081, -5.799], [-7.675, -5.447, -5.76], [-5.786, 1.363, -5.77], [0.013, 0.018, -5.751], [-1.945, -4.071, -5.787], [-3.855, -5.46, -5.781], [-5.782, -9.558, -5.815], [-7.714, 0.038, -5.73], [-9.606, -4.098, -5.765], [-5.781, -8.175, -3.854], [-3.854, -1.362, -3.854], [-5.781, -2.725, -3.854], [-7.708, -6.812, -3.854], [-9.634, -2.725, -3.854], [-7.708, 4.088, -3.854], [-1.927, -2.725, -3.854], [-3.854, -6.812, -3.854], [-5.781, 2.725, -3.854], [-7.708, -1.362, -3.854], [-3.854, -5.45, -1.927], [-5.781, -9.538, -1.927], [-3.854, 0.0, -1.927], [-5.781, -4.088, -1.927], [-7.708, 0.0, -1.927], [-9.634, -4.088, -1.927], [-3.854, -10.9, -1.927], [-1.927, -4.088, -1.927], [-7.708, -5.45, -1.927], [-5.781, 1.362, -1.927], [-1.927, -2.725, 0.0], [-3.854, -6.812, 0.0], [-5.781, -8.175, 0.0], [-3.854, -1.362, 0.0], [-5.781, 2.725, 0.0], [-7.708, -1.362, 0.0], [-9.634, -2.725, 0.0], [-7.708, 4.088, 0.0], [-5.781, -2.725, 0.0], [-7.708, -6.812, 0.0], [-3.854, -10.9, 1.927], [-1.927, -4.088, 1.927], [-3.854, -5.45, 1.927], [-5.781, -9.538, 1.927], [-7.708, -5.45, 1.927], [-5.781, 1.362, 1.927], [-7.708, 0.0, 1.927], [-9.634, -4.088, 1.927], [-3.854, 0.0, 1.927], [-5.781, -4.088, 1.927], [-9.634, -2.725, 3.854], [-7.708, 4.088, 3.854], [-1.927, -2.725, 3.854], [-3.854, -6.812, 3.854], [-5.781, -2.725, 3.854], [-7.708, -6.812, 3.854], [-5.781, 2.725, 3.854], [-7.708, -1.362, 3.854], [-5.781, -8.175, 3.854], [-3.854, -1.362, 3.854], [-7.72, 0.013, 5.75], [-9.638, -4.091, 5.793], [-3.857, -10.905, 5.777], [-1.939, -4.09, 5.807], [-3.852, 0.014, 5.753], [-5.786, -4.103, 5.787], [-7.711, -5.452, 5.764], [-5.783, 1.356, 5.769], [-3.855, -5.469, 5.795], [-5.776, -9.54, 5.774], [-7.709, 4.076, 7.704], [-3.854, -1.365, 7.665], [-7.73, -1.369, 7.673], [-7.687, -6.82, 7.688], [-3.873, -6.835, 7.757], [-5.784, 2.748, 7.66], [-5.766, -2.713, 7.672], [-9.655, -2.738, 7.722], [-1.927, -2.742, 7.748], [-5.793, -8.235, 7.727], [-7.829, 0.069, 9.49], [-7.695, -5.388, 9.539], [-7.702, 5.36, 9.674], [-3.764, -5.45, 9.66], [-4.038, -0.198, 9.698], [-5.809, 1.378, 9.585], [-9.656, -4.1, 9.67], [-1.994, 1.198, 9.618], [-5.711, -4.041, 9.705], [-1.974, -3.922, 9.826], [-5.452, -1.998, 11.068], [-7.636, -1.265, 11.465], [-7.501, -6.734, 11.491], [-5.497, 2.829, 11.481], [-7.547, 4.131, 11.674], [-9.496, -2.743, 11.596], [-5.737, -8.376, 11.543], [-3.73, -6.784, 11.718], [-2.607, -1.92, 12.014], [-7.63, 1.376, 12.252], [-5.719, -4.988, 12.566], [-2.626, -4.966, 13.366], [-5.028, -2.334, 13.445], [-2.525, 0.782, 13.129], [-9.429, -3.547, 13.813], [-4.083, 2.874, 14.062], [-7.713, 5.532, 14.072], [-7.51, -1.486, 14.49], [-6.282, 1.104, 14.825], [-3.415, -7.14, 15.206], [-6.182, -6.127, 15.044], [-3.878, -0.473, 15.215], [-9.03, 1.693, 15.465], [-4.74, -3.919, 15.643], [-8.52, -4.874, 16.017], [-6.508, 3.454, 15.838], [-4.956, -9.515, 16.64], [-8.763, -1.139, 17.119], [-3.164, -2.266, 17.328], [-6.754, 0.945, 17.669], [-5.95, -6.742, 17.761], [-8.298, 4.111, 18.023], [-3.034, -8.675, 18.587], [-6.0, -2.297, 18.083], [-3.283, 0.628, 18.445], [-2.843, -4.819, 18.498], [-5.111, 3.477, 18.146], [-8.221, -4.986, 18.994], [-8.313, 1.598, 20.045], [-9.393, -4.242, 21.639], [-1.497, 0.741, 21.536], [-8.367, -1.266, 20.375], [-3.974, -6.816, 21.442], [-7.35, -7.434, 20.677], [-6.751, 3.649, 21.02], [-2.965, -2.284, 20.936], [-5.972, -4.165, 20.842], [-5.556, 0.329, 20.808]]}, "structure_relaxed_in_r2scan": {"lattice_angstrom": [[-7.707, 5.45, 0.0], [-3.854, -10.9, 0.0], [2.343, 2.658, 40.796]], "species": ["Sm", "Sm", "Sm", "Sm", "Sm", "Sm", "Sm", "Sm", "Sm", "Ga", "P", "Ga", "P", "Ga", "Ga", "P", "Sm", "Sm", "Sm", "Sm", "Sm", "Sm", "P", "Sm", "Sm", "P", "Sm", "P", "Ga", "Ga", "P", "P", "P", "P", "P", "Ga", "Ga", "Ga", "Ga", "Ga", "Ga", "P", "Ga", "Ga", "Ga", "P", "P", "P", "P", "Ga", "P", "Ga", "P", "Ga", "P", "Ga", "P", "Ga", "P", "Ga", "P", "Ga", "P", "Ga", "P", "Ga", "P", "Ga", "P", "Ga", "P", "Ga", "P", "Ga", "P", "Ga", "P", "Ga", "P", "Ga", "P", "Ga", "P", "Ga", "P", "Ga", "P", "Ga", "P", "Ga", "P", "Ga", "P", "Ga", "P", "Ga", "P", "Ga", "P", "Ga", "P", "Ga", "P", "Ga", "P", "Ga", "P", "Ga", "P", "Ga", "P", "Ga", "P", "Ga", "P", "Ga", "P", "Ga", "P", "P", "P", "P", "P", "P", "Ga", "Ga", "Ga", "Ga", "Ga", "Ga", "Ga", "Ga", "Ga", "Ga", "P", "P", "P", "P", "P", "Ga", "P", "P", "Ga", "P", "Ga", "Ga", "P", "Sm", "Sm", "Sm", "Ga", "P", "P", "P", "Sm", "Sm", "Sm", "P", "Sm", "P", "Sm", "Sm", "Sm", "Sm", "Ga", "Ga", "P", "P", "Sm", "Sm", "Sm", "Sm", "Sm", "Sm", "Sm", "Ga", "Ga", "P", "Sm", "Sm", "Sm", "Sm", "Sm", "Sm", "Sm", "Sm", "Sm"], "cartesian_positions_angstrom": [[-8.316, -4.506, -17.089], [-5.499, 2.282, -16.832], [-6.896, -0.763, -16.861], [-2.778, -6.846, -17.466], [-3.879, -10.086, -16.575], [-3.197, -0.245, -15.984], [-6.356, -7.182, -16.266], [-1.42, -3.061, -16.158], [-4.774, -3.922, -15.368], [-7.303, -2.668, -14.718], [-7.14, 1.298, -14.626], [-4.914, -8.799, -14.181], [-7.189, -5.143, -14.403], [-9.808, -3.539, -14.458], [-3.786, 1.972, -14.109], [-2.902, -2.335, -13.772], [-9.709, -6.556, -14.16], [-9.424, -0.63, -13.984], [-5.484, -0.574, -13.384], [-2.028, -0.013, -12.386], [-6.256, -6.855, -12.284], [-7.662, -3.65, -11.919], [-3.68, -5.819, -11.972], [-8.121, 1.967, -12.068], [-3.297, -8.586, -11.647], [-7.197, 4.582, -11.677], [-4.034, -3.045, -11.293], [-7.721, -0.941, -11.69], [-5.13, 3.22, -11.353], [-3.949, -0.023, -9.995], [-1.885, 1.569, -9.907], [-5.894, -4.267, -9.589], [-5.807, 1.519, -9.726], [-1.96, -3.981, -9.578], [-9.458, -4.115, -9.548], [-7.787, -5.818, -9.631], [-3.812, -5.52, -9.584], [-7.663, 5.531, -9.537], [-7.754, 0.035, -9.58], [-5.782, -8.261, -7.768], [-5.787, -2.748, -7.748], [-3.9, -1.285, -7.848], [-5.808, 2.707, -7.694], [-9.558, -2.74, -7.672], [-1.972, -2.636, -7.686], [-3.832, -6.898, -7.709], [-7.718, 4.119, -7.683], [-7.68, -1.33, -7.684], [-7.702, -6.911, -7.606], [-3.88, -0.02, -5.823], [-5.768, -4.079, -5.79], [-7.685, -5.448, -5.766], [-5.798, 1.359, -5.77], [0.006, 0.016, -5.76], [-1.944, -4.063, -5.79], [-3.852, -5.457, -5.798], [-5.788, -9.562, -5.796], [-7.72, 0.023, -5.76], [-9.614, -4.093, -5.754], [-5.781, -8.175, -3.854], [-3.854, -1.362, -3.854], [-5.781, -2.725, -3.854], [-7.708, -6.812, -3.854], [-9.634, -2.725, -3.854], [-7.708, 4.088, -3.854], [-1.927, -2.725, -3.854], [-3.854, -6.812, -3.854], [-5.781, 2.725, -3.854], [-7.708, -1.362, -3.854], [-3.854, -5.45, -1.927], [-5.781, -9.538, -1.927], [-3.854, 0.0, -1.927], [-5.781, -4.088, -1.927], [-7.708, 0.0, -1.927], [-9.634, -4.088, -1.927], [-3.854, -10.9, -1.927], [-1.927, -4.088, -1.927], [-7.708, -5.45, -1.927], [-5.781, 1.362, -1.927], [-1.927, -2.725, 0.0], [-3.854, -6.812, 0.0], [-5.781, -8.175, 0.0], [-3.854, -1.362, 0.0], [-5.781, 2.725, 0.0], [-7.708, -1.362, 0.0], [-9.634, -2.725, 0.0], [-7.708, 4.088, 0.0], [-5.781, -2.725, 0.0], [-7.708, -6.812, 0.0], [-3.854, -10.9, 1.927], [-1.927, -4.088, 1.927], [-3.854, -5.45, 1.927], [-5.781, -9.538, 1.927], [-7.708, -5.45, 1.927], [-5.781, 1.362, 1.927], [-7.708, 0.0, 1.927], [-9.634, -4.088, 1.927], [-3.854, 0.0, 1.927], [-5.781, -4.088, 1.927], [-9.634, -2.725, 3.854], [-7.708, 4.088, 3.854], [-1.927, -2.725, 3.854], [-3.854, -6.812, 3.854], [-5.781, -2.725, 3.854], [-7.708, -6.812, 3.854], [-5.781, 2.725, 3.854], [-7.708, -1.362, 3.854], [-5.781, -8.175, 3.854], [-3.854, -1.362, 3.854], [-7.726, 0.01, 5.765], [-9.649, -4.083, 5.796], [-3.87, -10.895, 5.776], [-1.951, -4.095, 5.796], [-3.863, 0.015, 5.753], [-5.799, -4.11, 5.774], [-7.724, -5.458, 5.779], [-5.79, 1.365, 5.764], [-3.87, -5.483, 5.822], [-5.791, -9.53, 5.776], [-7.733, 4.083, 7.682], [-3.878, -1.382, 7.631], [-7.738, -1.356, 7.684], [-7.702, -6.806, 7.714], [-3.892, -6.828, 7.799], [-5.802, 2.765, 7.659], [-5.791, -2.726, 7.671], [-9.662, -2.725, 7.74], [-1.948, -2.756, 7.752], [-5.815, -8.24, 7.752], [-7.843, 0.105, 9.513], [-7.694, -5.386, 9.606], [-7.685, 5.386, 9.64], [-3.811, -5.444, 9.75], [-4.155, -0.156, 9.607], [-5.862, 1.422, 9.57], [-9.653, -4.068, 9.684], [-2.041, 1.143, 9.613], [-5.738, -4.002, 9.697], [-1.999, -3.918, 9.816], [-5.495, -1.968, 11.109], [-7.677, -1.22, 11.49], [-7.504, -6.804, 11.488], [-5.485, 2.752, 11.52], [-7.417, 4.167, 11.61], [-9.549, -2.669, 11.617], [-5.701, -8.377, 11.491], [-3.873, -6.855, 11.74], [-2.491, -1.526, 11.788], [-7.756, 1.425, 12.397], [-5.85, -4.89, 12.646], [-2.905, -4.024, 13.536], [-4.72, -2.357, 13.425], [-2.26, 0.937, 13.282], [-9.172, -3.574, 13.756], [-4.015, 2.92, 14.13], [-7.454, 5.495, 14.097], [-7.232, -1.52, 14.541], [-6.173, 1.106, 14.942], [-3.32, -6.928, 14.97], [-6.166, -6.003, 15.155], [-3.624, -0.461, 15.342], [-8.908, 1.65, 15.781], [-4.705, -3.803, 15.96], [-8.445, -4.544, 16.273], [-6.381, 3.394, 15.976], [-4.796, -9.474, 16.636], [-8.714, -1.334, 17.089], [-3.026, -2.167, 17.682], [-6.625, 0.87, 17.807], [-5.934, -6.771, 17.824], [-8.048, 4.206, 18.204], [-3.069, -8.593, 18.786], [-5.919, -2.2, 18.239], [-3.116, 0.629, 18.679], [-2.651, -4.831, 18.629], [-4.933, 3.28, 18.234], [-8.587, -5.286, 19.251], [-8.131, 1.626, 20.253], [-9.335, -4.135, 21.95], [-1.42, 0.664, 21.905], [-8.344, -1.221, 20.631], [-3.857, -6.604, 21.707], [-7.127, -7.494, 20.858], [-6.518, 3.737, 21.16], [-2.86, -2.448, 21.061], [-6.017, -4.276, 20.724], [-5.505, 0.241, 21.018]]}}, {"contact_face": "(0001)", "contact_strains_percent": [6.6, -5.3], "area_angstrom2": 105.0, "formula": "Ga68P71Sm72", "electron_barrier_eV": 1.15, "hole_barrier_eV": 1.09, "interface_energy_J_per_m2": -2.32, "rough_electron_barriers_at_the_semiconductors_upper_and_lower_faces_from_the_field_in_its_middle_eV": [1.07, 1.23], "k_mesh": [4, 2, 1], "largest_force_eV_per_angstrom": 0.11, "relaxation_settled": true, "thickest_mixed_layer_angstrom": 4.3, "contact_atoms": 72, "contact_atoms_over_3.6_angstrom_from_the_semiconductors": 36, "structure_from_the_learned_potential": {"lattice_angstrom": [[3.854, 5.45, 0.0], [-11.561, 10.9, 0.0], [4.428, -5.619, 48.234]], "species": ["Sm", "Sm", "Sm", "Sm", "Sm", "Sm", "Sm", "Sm", "Sm", "P", "P", "P", "P", "P", "Ga", "Ga", "Sm", "Sm", "Sm", "Sm", "Sm", "Sm", "Sm", "P", "P", "P", "P", "Sm", "Sm", "Ga", "Ga", "Ga", "P", "Ga", "Ga", "Ga", "Ga", "P", "P", "Ga", "P", "Ga", "Ga", "P", "Ga", "P", "Ga", "Ga", "Ga", "Ga", "P", "P", "P", "Ga", "Ga", "P", "P", "Ga", "P", "Ga", "P", "Ga", "P", "Ga", "P", "Ga", "P", "Ga", "P", "Ga", "P", "Ga", "P", "Ga", "P", "Ga", "P", "Ga", "P", "Ga", "P", "Ga", "P", "Ga", "P", "Ga", "P", "Ga", "P", "Ga", "P", "Ga", "P", "Ga", "P", "Ga", "P", "Ga", "P", "Ga", "P", "Ga", "P", "Ga", "P", "Ga", "P", "Ga", "P", "Ga", "P", "Ga", "P", "Ga", "P", "Ga", "P", "Ga", "P", "Ga", "P", "Ga", "P", "Ga", "P", "Ga", "P", "P", "P", "P", "Ga", "Ga", "P", "Ga", "Ga", "Ga", "P", "Ga", "Ga", "Ga", "P", "P", "P", "Ga", "P", "Ga", "P", "Sm", "Sm", "Ga", "P", "P", "Sm", "P", "Sm", "Sm", "Sm", "Sm", "Sm", "Sm", "Ga", "P", "P", "Ga", "P", "Ga", "Sm", "Sm", "Sm", "Sm", "Sm", "Sm", "Sm", "Sm", "Sm", "Sm", "Sm", "Sm", "Sm", "Sm", "Sm", "Sm", "Sm", "Sm", "Sm", "Sm", "Sm", "Sm", "Sm", "Sm", "Sm", "Sm", "Sm", "Sm", "Sm", "Sm", "Sm", "Sm", "Sm", "Sm", "Sm", "Sm", "Sm", "Sm", "Sm", "Sm", "Sm", "Sm", "Sm", "Sm", "Sm"], "cartesian_positions_angstrom": [[-0.05, 9.025, -17.756], [2.338, 6.638, -17.795], [-4.28, 6.962, -17.626], [1.461, 3.197, -17.483], [-10.228, 10.293, -17.593], [-0.941, 5.518, -17.819], [-3.31, 10.163, -17.758], [-7.426, 8.299, -17.755], [-6.89, 11.911, -17.487], [-1.886, 7.581, -16.231], [-5.578, 9.615, -16.302], [-1.443, 3.358, -16.088], [-9.22, 12.118, -15.813], [-5.534, 13.729, -15.857], [-2.032, 10.976, -15.346], [1.526, 5.241, -15.247], [-7.849, 14.104, -14.435], [-3.732, 8.235, -14.327], [0.252, 8.121, -14.37], [-4.953, 11.486, -14.342], [0.161, 2.041, -14.084], [-1.373, 5.371, -14.149], [-8.383, 10.174, -14.011], [-4.037, 5.436, -13.901], [-6.043, 8.865, -13.058], [-7.05, 12.162, -12.717], [-10.73, 10.679, -12.404], [1.92, 5.152, -12.274], [-5.989, 6.195, -12.137], [-9.244, 12.88, -11.967], [-2.067, 8.002, -11.973], [-2.076, 2.574, -11.88], [-0.428, 4.154, -11.779], [-4.151, 9.581, -11.735], [-3.983, 4.13, -11.722], [-5.08, 12.611, -11.526], [-7.042, 8.846, -10.913], [1.928, 6.733, -9.824], [-1.936, 6.936, -9.78], [-7.496, 16.423, -9.851], [-9.424, 12.252, -9.672], [-0.125, 5.399, -9.743], [-3.889, 5.6, -9.73], [-5.961, 6.934, -9.509], [-3.945, 10.775, -9.495], [-5.792, 12.191, -9.364], [-7.611, 10.755, -9.465], [-1.939, 2.701, -7.804], [-1.884, 8.166, -7.755], [-9.568, 13.67, -7.778], [-7.676, 15.07, -7.842], [-3.846, 4.135, -7.82], [-0.002, 4.055, -7.803], [-5.795, 13.677, -7.589], [-5.809, 8.186, -7.53], [-3.836, 9.454, -7.612], [-7.721, 9.526, -7.504], [-7.737, 10.96, -5.691], [-5.794, 12.258, -5.731], [-3.81, 5.419, -5.806], [-1.894, 6.802, -5.815], [-3.861, 10.898, -5.753], [-5.759, 6.745, -5.719], [-11.561, 10.92, -5.825], [-9.646, 12.319, -5.818], [0.003, 5.412, -5.816], [1.909, 6.814, -5.84], [-5.781, 13.625, -3.854], [-7.708, 9.538, -3.854], [-1.927, 8.175, -3.854], [-3.854, 4.088, -3.854], [-5.781, 8.175, -3.854], [-3.854, 9.538, -3.854], [1.927, 2.725, -3.854], [-7.708, 14.988, -3.854], [-1.927, 2.725, -3.854], [0.0, 4.088, -3.854], [-7.708, 10.9, -1.927], [-5.781, 12.262, -1.927], [-3.854, 5.45, -1.927], [-1.927, 6.812, -1.927], [-3.854, 10.9, -1.927], [-5.781, 6.812, -1.927], [0.0, 0.0, -1.927], [-9.634, 12.262, -1.927], [0.0, 5.45, -1.927], [1.927, 6.812, -1.927], [-5.781, 13.625, 0.0], [-7.708, 9.538, 0.0], [-1.927, 8.175, 0.0], [-3.854, 4.088, 0.0], [-5.781, 8.175, 0.0], [-3.854, 9.538, 0.0], [1.927, 2.725, 0.0], [-7.708, 14.988, 0.0], [-1.927, 2.725, 0.0], [0.0, 4.088, 0.0], [-7.708, 10.9, 1.927], [-5.781, 12.262, 1.927], [-3.854, 5.45, 1.927], [-1.927, 6.812, 1.927], [-3.854, 10.9, 1.927], [-5.781, 6.812, 1.927], [-11.561, 10.9, 1.927], [-9.634, 12.262, 1.927], [0.0, 5.45, 1.927], [1.927, 6.812, 1.927], [-5.781, 13.625, 3.854], [-7.708, 9.538, 3.854], [-1.927, 8.175, 3.854], [-3.854, 4.088, 3.854], [-5.781, 8.175, 3.854], [-3.854, 9.538, 3.854], [1.927, 2.725, 3.854], [-7.708, 14.988, 3.854], [-1.927, 2.725, 3.854], [0.0, 4.088, 3.854], [-7.717, 10.898, 5.784], [-5.76, 12.201, 5.682], [-3.846, 5.431, 5.852], [-1.935, 6.815, 5.776], [-3.818, 10.898, 5.771], [-5.765, 6.84, 5.878], [-11.57, 10.926, 5.729], [-9.644, 12.268, 5.778], [-0.052, 5.441, 5.75], [1.882, 6.781, 5.77], [-7.654, 14.89, 7.55], [-0.121, 4.04, 7.658], [-3.788, 9.584, 7.728], [-9.697, 13.682, 7.654], [-1.897, 8.232, 7.64], [-7.742, 9.571, 7.796], [-5.706, 13.539, 7.545], [-1.997, 2.606, 7.724], [-5.738, 8.248, 7.822], [-3.842, 4.122, 7.927], [-7.424, 16.199, 9.401], [-7.811, 11.224, 9.596], [-0.212, 5.318, 9.614], [1.95, 6.464, 9.621], [-1.988, 6.91, 9.61], [-5.738, 12.119, 9.368], [-3.746, 10.751, 9.789], [-9.723, 12.569, 9.692], [-3.983, 5.545, 10.103], [-5.822, 7.12, 9.995], [-8.211, 8.355, 10.817], [0.513, 8.326, 11.13], [-2.63, 8.628, 11.155], [-6.972, 15.08, 11.52], [-0.911, 4.044, 11.586], [1.817, 4.189, 11.697], [-7.238, 10.616, 11.799], [-0.091, 1.446, 11.845], [-2.047, 10.902, 12.581], [-5.246, 8.942, 12.622], [-2.048, 6.298, 12.795], [-6.952, 12.833, 13.242], [-9.233, 10.382, 13.652], [1.233, 6.486, 13.577], [-7.905, 7.804, 13.646], [-9.736, 13.276, 13.782], [-0.205, 8.606, 14.022], [-4.269, 6.931, 14.235], [-4.563, 11.049, 14.601], [-0.722, 3.401, 14.577], [2.865, 4.771, 15.407], [-2.932, 8.814, 15.711], [-6.768, 10.433, 16.344], [-6.316, 7.126, 15.969], [-3.435, 5.053, 16.11], [-5.763, 13.696, 16.376], [-0.104, 6.539, 16.243], [-9.466, 12.474, 16.42], [-1.04, 8.926, 18.874], [-1.72, 5.363, 19.123], [2.436, 7.559, 18.309], [-4.119, 10.806, 18.643], [-4.497, 7.201, 18.916], [-7.234, 12.556, 19.17], [-7.554, 8.859, 19.131], [1.491, 4.114, 18.806], [-10.543, 10.637, 18.983], [-3.079, 8.639, 21.77], [-3.672, 5.04, 21.886], [0.077, 6.908, 21.559], [-6.088, 10.524, 21.852], [-6.599, 6.815, 21.817], [-9.172, 12.426, 21.866], [-5.682, 14.212, 21.928], [-0.583, 3.281, 21.713], [2.94, 5.105, 21.885], [-2.225, 6.668, 24.701], [-2.729, 3.016, 24.664], [0.782, 4.905, 24.68], [-5.226, 8.506, 24.723], [-1.885, 10.298, 24.756], [-8.216, 10.467, 24.754], [-4.764, 12.218, 24.736], [0.345, 1.355, 24.712], [-7.755, 14.057, 24.756], [-3.185, 8.573, 27.707], [-3.676, 4.918, 27.595], [-0.176, 6.754, 27.546], [-6.083, 10.531, 27.525], [-6.515, 6.808, 27.617], [-9.135, 12.538, 27.628], [-5.552, 14.196, 27.526], [-0.678, 3.246, 27.554], [3.016, 5.192, 27.581]]}, "structure_relaxed_in_r2scan": {"lattice_angstrom": [[3.854, 5.45, 0.0], [-11.561, 10.9, 0.0], [4.54, -5.602, 48.753]], "species": ["Sm", "Sm", "Sm", "Sm", "Sm", "Sm", "Sm", "Sm", "Sm", "P", "P", "P", "P", "P", "Ga", "Ga", "Sm", "Sm", "Sm", "Sm", "Sm", "Sm", "Sm", "P", "P", "P", "P", "Sm", "Sm", "Ga", "Ga", "Ga", "P", "Ga", "Ga", "Ga", "Ga", "P", "P", "Ga", "P", "Ga", "Ga", "P", "Ga", "P", "Ga", "Ga", "Ga", "Ga", "P", "P", "P", "Ga", "Ga", "P", "P", "Ga", "P", "Ga", "P", "Ga", "P", "Ga", "P", "Ga", "P", "Ga", "P", "Ga", "P", "Ga", "P", "Ga", "P", "Ga", "P", "Ga", "P", "Ga", "P", "Ga", "P", "Ga", "P", "Ga", "P", "Ga", "P", "Ga", "P", "Ga", "P", "Ga", "P", "Ga", "P", "Ga", "P", "Ga", "P", "Ga", "P", "Ga", "P", "Ga", "P", "Ga", "P", "Ga", "P", "Ga", "P", "Ga", "P", "Ga", "P", "Ga", "P", "Ga", "P", "Ga", "P", "Ga", "P", "Ga", "P", "P", "P", "P", "Ga", "Ga", "P", "Ga", "Ga", "Ga", "P", "Ga", "Ga", "Ga", "P", "P", "P", "Ga", "P", "Ga", "P", "Sm", "Sm", "Ga", "P", "P", "Sm", "P", "Sm", "Sm", "Sm", "Sm", "Sm", "Sm", "Ga", "P", "P", "Ga", "P", "Ga", "Sm", "Sm", "Sm", "Sm", "Sm", "Sm", "Sm", "Sm", "Sm", "Sm", "Sm", "Sm", "Sm", "Sm", "Sm", "Sm", "Sm", "Sm", "Sm", "Sm", "Sm", "Sm", "Sm", "Sm", "Sm", "Sm", "Sm", "Sm", "Sm", "Sm", "Sm", "Sm", "Sm", "Sm", "Sm", "Sm", "Sm", "Sm", "Sm", "Sm", "Sm", "Sm", "Sm", "Sm", "Sm"], "cartesian_positions_angstrom": [[-0.133, 8.906, -18.034], [2.205, 6.597, -18.014], [-4.26, 6.711, -17.829], [1.33, 3.196, -17.557], [-10.246, 10.273, -17.811], [-1.055, 5.415, -18.101], [-3.486, 9.97, -17.784], [-7.31, 8.237, -17.92], [-6.951, 11.871, -17.661], [-1.926, 7.485, -16.377], [-5.794, 9.734, -16.199], [-1.497, 3.284, -16.238], [-9.225, 12.116, -15.93], [-5.544, 13.702, -16.04], [-1.955, 10.768, -15.482], [1.6, 5.242, -15.357], [-7.792, 14.099, -14.478], [-3.782, 8.197, -14.416], [0.167, 8.162, -14.459], [-4.842, 11.562, -14.374], [0.132, 1.983, -14.16], [-1.311, 5.332, -14.326], [-8.225, 10.107, -14.262], [-4.022, 5.422, -13.937], [-5.982, 8.919, -12.969], [-7.033, 12.086, -12.72], [-10.646, 10.634, -12.417], [1.977, 5.118, -12.26], [-5.94, 6.224, -12.108], [-9.26, 12.774, -12.022], [-2.024, 7.832, -12.022], [-2.067, 2.574, -11.866], [-0.404, 4.142, -11.801], [-3.998, 9.5, -11.748], [-3.986, 4.107, -11.739], [-5.232, 12.774, -11.492], [-7.165, 8.861, -10.947], [1.897, 6.762, -9.802], [-1.94, 6.919, -9.77], [-7.524, 16.446, -9.836], [-9.443, 12.262, -9.677], [-0.135, 5.406, -9.755], [-3.9, 5.599, -9.735], [-5.964, 6.984, -9.492], [-3.896, 10.79, -9.531], [-5.804, 12.144, -9.344], [-7.659, 10.742, -9.472], [-1.942, 2.717, -7.805], [-1.884, 8.166, -7.763], [-9.57, 13.677, -7.787], [-7.674, 15.07, -7.827], [-3.852, 4.142, -7.812], [-0.001, 4.064, -7.804], [-5.797, 13.664, -7.594], [-5.807, 8.209, -7.517], [-3.832, 9.473, -7.616], [-7.732, 9.53, -7.49], [-7.744, 10.962, -5.692], [-5.793, 12.256, -5.728], [-3.811, 5.421, -5.811], [-1.898, 6.81, -5.812], [-3.856, 10.9, -5.759], [-5.757, 6.756, -5.714], [-11.563, 10.924, -5.827], [-9.646, 12.328, -5.818], [0.002, 5.418, -5.825], [1.91, 6.824, -5.833], [-5.781, 13.625, -3.854], [-7.708, 9.538, -3.854], [-1.927, 8.175, -3.854], [-3.854, 4.088, -3.854], [-5.781, 8.175, -3.854], [-3.854, 9.538, -3.854], [1.927, 2.725, -3.854], [-7.708, 14.988, -3.854], [-1.927, 2.725, -3.854], [0.0, 4.088, -3.854], [-7.708, 10.9, -1.927], [-5.781, 12.262, -1.927], [-3.854, 5.45, -1.927], [-1.927, 6.812, -1.927], [-3.854, 10.9, -1.927], [-5.781, 6.812, -1.927], [0.0, 0.0, -1.927], [-9.634, 12.262, -1.927], [0.0, 5.45, -1.927], [1.927, 6.812, -1.927], [-5.781, 13.625, 0.0], [-7.708, 9.538, 0.0], [-1.927, 8.175, 0.0], [-3.854, 4.088, 0.0], [-5.781, 8.175, 0.0], [-3.854, 9.538, 0.0], [1.927, 2.725, 0.0], [-7.708, 14.988, 0.0], [-1.927, 2.725, 0.0], [0.0, 4.088, 0.0], [-7.708, 10.9, 1.927], [-5.781, 12.262, 1.927], [-3.854, 5.45, 1.927], [-1.927, 6.812, 1.927], [-3.854, 10.9, 1.927], [-5.781, 6.812, 1.927], [-11.561, 10.9, 1.927], [-9.634, 12.262, 1.927], [0.0, 5.45, 1.927], [1.927, 6.812, 1.927], [-5.781, 13.625, 3.854], [-7.708, 9.538, 3.854], [-1.927, 8.175, 3.854], [-3.854, 4.088, 3.854], [-5.781, 8.175, 3.854], [-3.854, 9.538, 3.854], [1.927, 2.725, 3.854], [-7.708, 14.988, 3.854], [-1.927, 2.725, 3.854], [0.0, 4.088, 3.854], [-7.712, 10.902, 5.776], [-5.761, 12.208, 5.66], [-3.842, 5.425, 5.856], [-1.934, 6.82, 5.77], [-3.819, 10.902, 5.769], [-5.763, 6.835, 5.845], [-11.571, 10.92, 5.745], [-9.642, 12.27, 5.772], [-0.052, 5.44, 5.76], [1.885, 6.781, 5.77], [-7.661, 14.899, 7.571], [-0.112, 4.039, 7.654], [-3.803, 9.573, 7.702], [-9.696, 13.67, 7.66], [-1.89, 8.233, 7.644], [-7.74, 9.573, 7.736], [-5.711, 13.572, 7.509], [-1.994, 2.616, 7.732], [-5.762, 8.237, 7.792], [-3.836, 4.135, 7.905], [-7.436, 16.2, 9.449], [-7.811, 11.175, 9.536], [-0.228, 5.335, 9.603], [1.948, 6.455, 9.611], [-2.0, 6.911, 9.589], [-5.758, 12.122, 9.266], [-3.779, 10.76, 9.755], [-9.726, 12.524, 9.684], [-3.994, 5.615, 10.072], [-5.841, 7.101, 9.908], [-8.221, 8.207, 10.961], [0.477, 8.368, 11.059], [-2.671, 8.675, 11.086], [-6.886, 15.069, 11.581], [-0.895, 4.092, 11.576], [1.882, 4.061, 11.574], [-7.257, 10.661, 11.736], [-0.125, 1.412, 12.006], [-2.009, 10.931, 12.624], [-5.237, 8.998, 12.65], [-2.124, 6.37, 12.78], [-6.926, 12.841, 13.353], [-9.074, 10.363, 13.793], [1.139, 6.444, 13.631], [-7.798, 7.762, 13.792], [-9.716, 13.338, 13.88], [-0.22, 8.596, 13.984], [-4.268, 7.008, 14.359], [-4.529, 11.068, 14.69], [-0.69, 3.548, 14.667], [2.924, 4.834, 15.451], [-2.88, 8.799, 15.928], [-6.688, 10.447, 16.564], [-6.3, 7.151, 16.213], [-3.533, 4.989, 16.173], [-5.754, 13.691, 16.524], [0.008, 6.615, 16.43], [-9.401, 12.523, 16.549], [-0.998, 8.961, 19.14], [-1.663, 5.31, 19.194], [2.47, 7.544, 18.624], [-4.041, 10.762, 18.967], [-4.38, 7.19, 19.125], [-7.071, 12.612, 19.335], [-7.472, 8.928, 19.317], [1.586, 4.052, 18.986], [-10.491, 10.713, 19.091], [-3.112, 8.689, 22.002], [-3.639, 5.067, 22.064], [0.029, 6.924, 21.776], [-6.114, 10.569, 22.062], [-6.572, 6.881, 22.0], [-9.213, 12.43, 21.945], [-5.676, 14.211, 22.074], [-0.577, 3.32, 21.895], [2.947, 5.102, 22.038], [-2.276, 6.68, 24.895], [-2.777, 3.033, 24.885], [0.759, 4.912, 24.887], [-5.279, 8.507, 24.934], [-1.908, 10.308, 24.956], [-8.306, 10.444, 24.91], [-4.798, 12.215, 24.932], [0.278, 1.349, 24.889], [-7.784, 14.051, 24.916], [-3.19, 8.602, 27.934], [-3.636, 4.943, 27.788], [-0.221, 6.762, 27.802], [-6.076, 10.504, 27.714], [-6.488, 6.846, 27.886], [-9.181, 12.489, 27.818], [-5.563, 14.16, 27.731], [-0.635, 3.252, 27.79], [2.936, 5.151, 27.814]]}}], "notes_on_the_results": {"notes": ["in all of its cells the two crystals have mixed, so the interface isn't abrupt: the barrier there is that of the mixed layer found, and not of the contact's own crystal and face, and the interface energy includes the heat of that reaction, as far as this thin cell and short search let it go", "the search could add or remove atoms at the chemical potentials given, as if from a reservoir, and the interface energy includes what that gained; had the two crystals been their only source, with pure elements left over, the same cells would give −2.41 J/m², or less if those elements reacted in turn", "in cell 1 the thin contact has sheared, changed its structure or lost its order, as most atoms in its middle have left its crystal's sites, and the interface energy includes what that gained"]}, "run_times": ["structure search with the learned potential PET-MAD, 2 runs (187 to 211 atoms): 823 to 1,319 s each on 16 vCPUs (AMD EPYC).", "r²SCAN relaxation in our DFT code (187 atoms): 814 s on 16 vCPUs (Intel Xeon).", "r²SCAN single point in our DFT code (187 atoms): 227 s on 60 vCPUs (AMD EPYC).", "r²SCAN relaxation in our DFT code (211 atoms): 504 s on 60 vCPUs (AMD EPYC).", "r²SCAN single point in our DFT code (211 atoms): 175 s on 60 vCPUs (AMD EPYC)."]}